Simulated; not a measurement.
{"defect": "interstitial O", "place": "5.5 Å into the amorphous HfO₂ from interface 1, monolayer MoS₂ under amorphous HfO₂", "stack": "amorphous HfO₂ on monolayer MoS₂", "series": ["interstitial O in a stack of amorphous HfO₂ on monolayer MoS₂, by its depth at interface 2, monolayer MoS₂ over amorphous HfO₂"], "model": "The clean cell has 198 atoms and is 12.7 × 11.0 Å in the plane. It repeats 6 Å of monolayer MoS₂ and 13 Å of amorphous HfO₂, with no vacuum. The periodic stack alternates unstrained monolayer MoS₂ with amorphous HfO₂, whose outermost O atoms are 11 Å apart, across van der Waals gaps. One S atom has a weak bond of 2.9 Å to an exposed Hf. The oxide's faces have 2.9 hydroxyl groups per nm². The oxide was melted and quenched alone, between flat walls, on the learned potential NEP89, and then annealed on the learned potential PET-MAD, while a restraint kept the film from polarising along the normal. This one was chosen from 8 that r²SCAN+rVV10 relaxed, by their energies, gaps, built-in fields and odd coordinations. r²SCAN+rVV10 aged it by keeping whichever of 252 local disturbances lowered it without ordering the glass further, and relaxed its atoms and its period. It is one model of many possible local structures.", "method": "Plane-wave PAW DFT in our DFT code, with waves that fade out about a cutoff of 510 eV and end at 561, the one k-point (¼, ¼, ¼) and 0.01 eV of Gaussian smearing. The meta-GGA r²SCAN and the screened hybrid HSE06 each relaxed all the atoms, at a fixed lattice. In this stack r²SCAN has rVV10 and HSE06 has D3(BJ), and the others have no dispersion. In the model that corrects for periodic images, the sheet has its bulk crystal's permittivities over one layer's spacing, and a further 0.6 Å of vacuum, with smoothed edges, parts it from the insulator on each side. That width was fitted to the far atoms' potentials in 58 charged states of such stacks with glasses, and in five with h-BN. The learned potential PET-MAD, which knows no charge, relaxed 72 starts near this site and proposed 26 forms. Rough neutral single points, and then the relaxed states' orbitals, suggested which charges could be stable with the Fermi level between about -0.9 and 3.7 eV on HSE06's scale below. No charge past ±4 was tried, nor past ±2 in a cell that differs from the clean one only by an O atom or an added H. r²SCAN relaxed the likeliest forms, and some that were built by rule, with the charge +2, +1, 0, −1 or −2. In each charge that it held, it also relaxed any new form among the lowest two that another learned potential found from those forms and 32 or more distortions. That search had two rounds, whose starts and forms are counted together, repeats included. The second had more and other distortions, and handed up to twice as many forms to r²SCAN. HSE06 relaxed the lowest of them and further starts, with the charge +2, +1, 0, −1 or −2. Each charge's lowest state was then solved again, in every functional, with a free spin and a search for lower electronic states. A charge counts only if it stays at the defect. Its periodic images are removed by this study's own solution of Komsa and Pasquarello's model, with a Gaussian charge and a fitted dipole between layers of calculated permittivity, lined up at the far atoms. As a check, HSE06 relaxed each state again in a cell of twice the area, without that search. A layer's band edges are calculated apart, in the same functional on a k-mesh, and lined up by the potential at its inner atoms. They are the bulk material's, and lack a thin layer's confinement, though a monolayer's are those of the lone sheet. A crystal's have r²SCAN's shift from spin–orbit coupling, which nothing else has, and a glass's lie in the tails of its bands. No energy has vibrations or temperature.", "known_errors": "Against 10 measured levels of dangling bonds at Si and SiC under SiO₂, HSE06 was 0.58 eV off on average (28% of the gap). That failed our check, as it did no better between like cases than predicting no change. On Si its +1/0 levels were on average 0.31 eV too low (28%), and its 0/−1 levels 0.13 eV too high (12%). On SiC those of a C adatom over a second-layer C, which may not be the measured centre, were 2.01 eV too high (62%). Against 46 measured levels of main-group defects in bulk crystals, placed in the middle of such stacks' channels, HSE06 gave a value for 43, and was 0.13 eV off on average (7% of the gap). That missed our marks, but beat predicting no change between like cases. Against 24 measured levels of transition metals placed likewise, HSE06 was 0.18 eV off on average (13% of the gap). That passed our check. Against 9 measured levels in insulators, which are less surely assigned, HSE06 gave a value for 7, and was 0.54 eV off on average (8% of the insulator's calculated gap), mostly too low. That missed our marks, but beat predicting no change between like cases. Against 36 measured valence offsets at insulators, HSE06 was 0.73 eV off on average (36% of their size), mostly too low. That missed our marks, but beat predicting no change between like cases. HSE06's isotropic hyperfine couplings were a median of 22% from 9 measured ones. That missed our marks, but beat predicting no change between like cases. A 4×4 k-mesh moved r²SCAN's formation energies of seven defects by up to 0.03 eV (about 1%) in a stack on Si that is 12 Å wide, and a Si vacancy's by 0.18 eV (about 5%) in one of 11 Å. The search for forms had one round unless the method says two, and it can miss a lower one, above all in a glass. After one round, a harder search put some charge over 0.1 eV lower in r²SCAN in 18 of 70 random defects, by 0.55 eV on average (19% of those formation energies) and up to 1.3. After two, a third round did so in 8 of 50 others, by 0.47 eV on average (23% of those formation energies) and up to 1.0. A state with fewer than two unpaired electrons had our DFT code's light search for lower electronic states, and its standard one lowered none of 180 such states. In 139 defects, VASP's r²SCAN levels on the same structures differed by 0.02 eV on average (0.8% of the first layer's HSE06 gap).", "notes": ["In charge 0 the atoms ended in different forms in HSE06 and r²SCAN, so part of their difference is one of structure.", "In HSE06's charge −1 and −2 the stack has rebonded well beyond the defect, and an atom over 5 Å away has moved by over 1 Å. Its energy and levels include that rearrangement.", "In HSE06's charge −1 and −2 the added atom has displaced one of the stack's own, which leaves O153 as the interstitial. ", "The defect may have further levels in its own layer's wider gap, since a charge whose orbital lies in the bands of monolayer MoS₂ can't be kept on it here.", "A level within about 1 eV of an edge of amorphous HfO₂ may be that of a carrier which the glass traps by itself, beside the defect.", "In charge −1 it lies 6.1 Å into the amorphous HfO₂ from interface 2, monolayer MoS₂ over amorphous HfO₂.", "In charge −2 it lies 6.1 Å into the amorphous HfO₂ from interface 2, monolayer MoS₂ over amorphous HfO₂.", "At a level outside the gap of monolayer MoS₂, one of the two charges would in time give its carrier to those bands. It stays at the defect here, since this thin cell's gap is wider or its own atoms hold it."], "conventions": "Edges, levels and orbitals count from each functional's own valence edge of monolayer MoS₂, where that layer comes nearest to the defect. A formation energy has the Fermi level there, and exchanges atoms with O₂ molecules. Atoms keep their numbers in the clean stack. The near atoms' places count from the defect's centre, with z across the layers. Each is at its periodic image nearest that, so a bond may cross the cell's edge. An IAO charge is an atom's charge in our DFT code's intrinsic atomic orbitals. A distortion leaves out any shift of the whole sheet against the film.", "band_edges_eV": {"HSE06": {"monolayer MoS₂": {"valence": 0.0, "conduction": 2.12}, "amorphous HfO₂": {"valence": -0.86, "conduction": 4.7}}, "HISS": {"monolayer MoS₂": {"valence": 0.0, "conduction": 2.14}, "amorphous HfO₂": {"valence": -1.29, "conduction": 5.07}}, "TASK": {"monolayer MoS₂": {"valence": 0.0, "conduction": 1.76}, "amorphous HfO₂": {"valence": -0.39, "conduction": 4.93}}, "r²SCAN": {"monolayer MoS₂": {"valence": 0.0, "conduction": 1.73}, "amorphous HfO₂": {"valence": -0.45, "conduction": 3.96}}}, "lowest held charges as the Fermi level rises through the gap of monolayer MoS₂": {"HSE06": ["0", "−2"], "HISS": ["0", "−2"], "TASK": ["0", "−2"], "r²SCAN": ["0", "−2"]}, "charge_transition_levels": [{"charges": "+1/0", "eV": {"HSE06": -0.05, "HISS": -0.07, "TASK": -0.19, "r²SCAN": -0.23}, "against monolayer MoS₂": {"under the valence edge": ["HSE06", "HISS", "TASK", "r²SCAN"]}, "in_HSE06": {"both_charges_can_be_the_lowest": true, "mass_weighted_distortion_angstrom_root_u": 16.2, "note": "The two charges differ in their bonds, so the distortion and any relaxation energy include that rebonding, which may have a barrier.", "from the edges of monolayer MoS₂, eV": {"over_valence": -0.05, "under_conduction": 2.17}, "from the edges of amorphous HfO₂, eV": {"over_valence": 0.81, "under_conduction": 4.74}, "at the fixed atoms of charge +1": {"vertical_level_eV": 1.96, "relaxation_energy_eV": 2.01}, "eV in a cell of twice the area": -0.01}}, {"charges": "0/−1", "eV": {"HSE06": 1.3, "HISS": 1.49, "TASK": 0.85, "r²SCAN": 0.69}, "against monolayer MoS₂": {"in the gap": ["HSE06", "HISS", "TASK", "r²SCAN"]}, "in_HSE06": {"both_charges_can_be_the_lowest": false, "mass_weighted_distortion_angstrom_root_u": 13.4, "note": "The two charges differ in their bonds, so the distortion and any relaxation energy include that rebonding, which may have a barrier.", "from the edges of monolayer MoS₂, eV": {"over_valence": 1.3, "under_conduction": 0.82}, "from the edges of amorphous HfO₂, eV": {"over_valence": 2.16, "under_conduction": 3.39}, "eV in a cell of twice the area": 1.3}}, {"charges": "0/−2", "eV": {"HSE06": 1.12, "HISS": 1.24, "TASK": 0.69, "r²SCAN": 0.67}, "against monolayer MoS₂": {"in the gap": ["HSE06", "HISS", "TASK", "r²SCAN"]}, "in_HSE06": {"both_charges_can_be_the_lowest": true, "mass_weighted_distortion_angstrom_root_u": 16.0, "note": "The two charges differ in their bonds, so the distortion and any relaxation energy include that rebonding, which may have a barrier.", "from the edges of monolayer MoS₂, eV": {"over_valence": 1.12, "under_conduction": 1.0}, "from the edges of amorphous HfO₂, eV": {"over_valence": 1.98, "under_conduction": 3.58}, "eV in a cell of twice the area": 1.13}}, {"charges": "−1/−2", "eV": {"HSE06": 0.94, "HISS": 0.99, "TASK": 0.54, "r²SCAN": 0.65}, "against monolayer MoS₂": {"in the gap": ["HSE06", "HISS", "TASK", "r²SCAN"]}, "in_HSE06": {"both_charges_can_be_the_lowest": false, "mass_weighted_distortion_angstrom_root_u": 5.5, "from the edges of monolayer MoS₂, eV": {"over_valence": 0.94, "under_conduction": 1.18}, "from the edges of amorphous HfO₂, eV": {"over_valence": 1.79, "under_conduction": 3.76}, "eV in a cell of twice the area": 0.97}}], "U = E(q+1) + E(q−1) − 2E(q), in eV, by q": {"0": {"HSE06": 1.35, "HISS": 1.57, "TASK": 1.04, "r²SCAN": 0.93}, "−1": {"HSE06": -0.37, "HISS": -0.5, "TASK": -0.31, "r²SCAN": -0.04}}, "charge_states": [{"charge": "+1", "formation_energy_eV": {"HSE06": 0.97, "HISS": 1.17, "r²SCAN": 1.03}, "in_HSE06": {"net_spin_moment_mu_B": 1, "atoms": [{"atom": "O199", "bonds_angstrom": {"O187": 1.343, "Hf94": 2.282}, "bond_angles_degrees": [73.5], "iao_charge": -0.13}], "new_bonds_angstrom": {"Hf80–O147": 2.37, "Hf94–O199": 2.28, "O187–O199": 1.34}, "largest_move_of_a_host_atom_angstrom": {"within 5 Å": 0.26, "beyond": 0.38}, "hirshfeld_spins": {"O199": 0.59, "O187": 0.15, "O188": 0.12}, "hyperfine_couplings_MHz": [{"atom": "O199", "isotope": "O-17", "isotropic": -56.2, "principal_values": [-288.8, 58.8, 61.6]}, {"atom": "O187", "isotope": "O-17", "isotropic": -16.1, "principal_values": [-75.5, 10.8, 16.5]}, {"atom": "O188", "isotope": "O-17", "isotropic": -24.1, "principal_values": [-69.8, -1.6, -1.1]}, {"atom": "O161", "isotope": "O-17", "isotropic": -15.5, "principal_values": [-46.9, 0.1, 0.4]}], "localised_orbitals": [{"eV": 1.58, "spin": "down", "filling": 0.0, "share_on_the_near_atoms": 0.96, "largest_shares": {"O199": 0.55, "O187": 0.15, "O188": 0.11}}], "included_correction_for_periodic_images_eV": 0.04, "near_atoms_angstrom": {"O153": [0.02, -0.23, 0.58], "Hf56": [-1.75, 0.53, -0.32], "Hf83": [1.8, -0.51, -0.46], "O132": [-0.96, 2.17, -1.05], "Hf64": [-0.86, -0.65, 2.52], "O126": [-1.6, -0.32, -2.2], "O108": [2.43, 1.28, 0.43], "O122": [-2.25, 0.64, 1.66], "O166": [1.66, 0.07, -2.35], "O148": [1.09, -2.37, -1.29], "O199": [-1.18, -2.7, 0.03], "O175": [0.24, 2.6, 1.7], "O145": [2.73, -1.78, 0.82], "O172": [-3.2, -1.11, -0.34], "Hf91": [1.93, 1.59, 2.46], "O188": [-2.13, -2.2, 2.01], "O187": [-0.37, -3.64, 0.54], "Hf67": [0.11, 3.7, -0.02], "Hf94": [-1.93, -4.69, -0.78]}}, "change of HSE06's formation energy in a cell of twice the area, eV": -0.02}, {"charge": "0", "formation_energy_eV": {"HSE06": 0.93, "HISS": 1.09, "r²SCAN": 0.79}, "in_HSE06": {"net_spin_moment_mu_B": 0, "atoms": [{"atom": "O199", "bonds_angstrom": {"O153": 1.437, "Hf83": 2.125, "Hf56": 2.128}, "bond_angles_degrees": [74.5, 129.2, 156.1], "iao_charge": -0.42}, {"atom": "Hf56", "bonds_angstrom": {"O180": 1.971, "O132": 1.977, "O122": 2.036, "O126": 2.059, "O199": 2.128, "O172": 2.146}, "iao_charge": 1.48, "iao_charge_in_the_clean_stack": 1.5}, {"atom": "O153", "bonds_angstrom": {"O199": 1.437, "Hf64": 2.157, "Hf83": 2.225, "Hf91": 2.408}, "bond_angles_degrees": [67.0, 100.0, 103.3, 104.9, 124.0, 154.3], "iao_charge": -0.41, "iao_charge_in_the_clean_stack": -0.81}, {"atom": "Hf59", "bonds_angstrom": {"O99": 1.961, "O167": 2.055, "O132": 2.085, "O120": 2.108, "O113": 2.153, "O155": 2.365}, "iao_charge": 1.55, "iao_charge_in_the_clean_stack": 1.55}, {"atom": "O180", "bonds_angstrom": {"Hf56": 1.971, "Hf93": 2.134, "Hf88": 2.186}, "bond_angles_degrees": [92.3, 104.8, 158.3], "iao_charge": -0.76, "iao_charge_in_the_clean_stack": -0.82}], "new_bonds_angstrom": {"Hf56–O199": 2.13, "Hf83–O199": 2.12, "Hf91–O153": 2.41, "Hf93–O130": 2.39, "O153–O199": 1.44}, "broken_bonds_angstrom": {"Hf56–O153": 3.23, "Hf59–O180": 2.97}, "largest_move_of_a_host_atom_angstrom": {"within 5 Å": 0.99, "beyond": 0.4}, "included_correction_for_periodic_images_eV": 0.0, "near_atoms_angstrom": {"O199": [0.0, 0.0, 0.0], "O153": [0.66, -0.2, 1.26], "Hf83": [2.0, -0.53, -0.49], "Hf56": [-2.0, 0.63, -0.39], "O122": [-2.14, 0.68, 1.64], "O132": [-1.18, 2.25, -1.18], "O126": [-1.69, -0.26, -2.22], "Hf64": [-0.96, -0.71, 2.59], "O148": [1.16, -2.33, -1.24], "O108": [2.57, 1.28, 0.38], "O166": [1.79, 0.05, -2.41], "O175": [0.25, 2.57, 1.63], "Hf91": [1.9, 1.51, 2.42], "O145": [2.9, -1.74, 0.89], "O172": [-3.32, -1.06, -0.35], "O188": [-2.09, -2.19, 1.81], "Hf67": [0.06, 3.65, -0.09], "O180": [-3.73, 1.56, -0.44], "O113": [-1.85, 4.38, -0.37], "Hf59": [-2.44, 3.52, -2.25], "Hf93": [-5.18, 0.03, -0.11], "O155": [-3.04, 1.85, -3.82], "O99": [-1.05, 4.09, -3.52], "O120": [-4.53, 3.28, -2.09], "Hf88": [-5.2, 3.14, -0.09], "O167": [-2.96, -5.48, -2.32]}}, "change of HSE06's formation energy in a cell of twice the area, eV": 0.02, "higher_forms_without_the_electronic_search": {"r²SCAN": [{"eV_higher": 0.06, "net_spin_moment_mu_B": 0, "new_bonds_angstrom": {"Hf56–O199": 2.05, "Hf58–O159": 2.44, "Hf63–O129": 2.81, "Hf64–O199": 2.23, "Hf73–O129": 2.28, "Hf83–O199": 2.01, "Hf91–O153": 2.23, "Hf93–O130": 2.51, "O119–O153": 1.5}, "broken_bonds_angstrom": {"Hf56–O153": 4.09, "Hf83–O129": 3.24}}, {"eV_higher": 0.14, "net_spin_moment_mu_B": 0, "new_bonds_angstrom": {"Hf56–O199": 2.26, "Hf64–O199": 2.31, "Hf83–O199": 2.27, "Hf91–O153": 2.74, "O153–O199": 1.51}}, {"eV_higher": 0.39, "net_spin_moment_mu_B": 0, "new_bonds_angstrom": {"Hf56–O199": 2.09, "Hf64–O199": 2.12, "Hf83–O199": 2.08, "Hf91–O153": 1.99, "Hf92–O145": 2.49, "O119–O153": 1.43}, "broken_bonds_angstrom": {"Hf56–O153": 4.94, "Hf64–O153": 3.59, "Hf91–O119": 2.86}}, {"eV_higher": 0.48, "net_spin_moment_mu_B": 0, "new_bonds_angstrom": {"Hf54–O199": 2.47, "Hf80–O147": 2.41, "Hf94–O199": 2.09, "O187–O199": 1.46}}, {"eV_higher": 0.63, "net_spin_moment_mu_B": 0, "new_bonds_angstrom": {"Hf49–O142": 2.13, "Hf54–O199": 2.14, "Hf58–O159": 2.56, "Hf64–O199": 2.24, "Hf80–O199": 2.28, "O188–O199": 1.51}, "broken_bonds_angstrom": {"Hf61–O175": 3.26, "Hf67–O182": 2.9, "Hf76–O136": 3.5, "Hf80–O142": 3.43, "Hf82–O189": 3.43}}, {"eV_higher": 0.92, "net_spin_moment_mu_B": 0, "new_bonds_angstrom": {"Hf54–O199": 2.16, "Hf64–O199": 2.21, "Hf80–O199": 2.28, "O188–O199": 1.5}, "broken_bonds_angstrom": {"Hf80–O188": 3.12}}]}}, {"charge": "−1", "formation_energy_eV": {"HSE06": 2.23, "HISS": 2.58, "r²SCAN": 1.49}, "in_HSE06": {"net_spin_moment_mu_B": 1, "atoms": [{"atom": "O199", "bonds_angstrom": {"Hf56": 2.001, "Hf83": 2.011, "Hf64": 2.256}, "bond_angles_degrees": [98.0, 114.3, 139.3], "iao_charge": -0.75}, {"atom": "O119", "bonds_angstrom": {"Hf55": 2.181, "Hf66": 2.199, "Hf91": 2.234}, "bond_angles_degrees": [94.2, 101.4, 131.7], "iao_charge": -0.6, "iao_charge_in_the_clean_stack": -0.79}, {"atom": "O153", "bonds_angstrom": {"Hf64": 2.104, "Hf83": 2.176, "Hf91": 2.188, "Hf55": 2.424}, "bond_angles_degrees": [100.2, 102.1, 106.0, 112.6, 114.0, 121.6], "iao_charge": -0.63, "iao_charge_in_the_clean_stack": -0.81}, {"atom": "Hf56", "bonds_angstrom": {"O132": 1.988, "O199": 2.001, "O180": 2.031, "O122": 2.053, "O126": 2.067, "O172": 2.134}, "iao_charge": 1.45, "iao_charge_in_the_clean_stack": 1.5}, {"atom": "Hf83", "bonds_angstrom": {"O145": 2.008, "O199": 2.011, "O166": 2.045, "O108": 2.13, "O148": 2.135, "O153": 2.176}, "iao_charge": 1.56, "iao_charge_in_the_clean_stack": 1.56}, {"atom": "O129", "bonds_angstrom": {"Hf86": 1.972, "Hf69": 2.047, "Hf73": 2.248, "Hf63": 2.751}, "bond_angles_degrees": [81.2, 81.6, 89.3, 101.9, 102.1, 168.6], "iao_charge": -0.76, "iao_charge_in_the_clean_stack": -0.77}], "new_bonds_angstrom": {"Hf52–O143": 2.51, "Hf55–O153": 2.42, "Hf56–O199": 2.0, "Hf58–O159": 2.46, "Hf63–O129": 2.75, "Hf64–O199": 2.26, "Hf73–O129": 2.25, "Hf83–O199": 2.01, "Hf91–O153": 2.19, "Hf93–O130": 2.39}, "broken_bonds_angstrom": {"Hf56–O153": 3.99, "Hf83–O129": 3.32}, "largest_move_of_a_host_atom_angstrom": {"within 5 Å": 1.83, "beyond": 1.0}, "hirshfeld_spins": {"O119": 0.52, "O153": 0.36}, "hyperfine_couplings_MHz": [{"atom": "O119", "isotope": "O-17", "isotropic": -61.7, "principal_values": [-246.5, 30.4, 31.1]}, {"atom": "O153", "isotope": "O-17", "isotropic": -95.8, "principal_values": [-232.5, -28.2, -26.5]}, {"atom": "O199", "isotope": "O-17", "isotropic": -16.1, "principal_values": [-35.7, -6.4, -6.3]}, {"atom": "O154", "isotope": "O-17", "isotropic": -3.8, "principal_values": [-12.3, 0.4, 0.6]}], "included_correction_for_periodic_images_eV": 0.04, "near_atoms_angstrom": {"O199": [-0.3, -0.45, 0.16], "Hf83": [1.66, -0.56, -0.26], "Hf56": [-1.91, 0.61, -0.39], "O153": [1.23, -0.39, 1.86], "Hf64": [-0.8, -0.67, 2.35], "O132": [-1.03, 2.23, -1.11], "O108": [2.42, 1.33, 0.34], "O122": [-2.16, 0.77, 1.64], "O126": [-1.74, -0.23, -2.27], "O148": [1.19, -2.39, -1.27], "O166": [2.11, -0.01, -2.18], "O175": [0.27, 2.57, 1.69], "O172": [-3.27, -1.04, -0.36], "O188": [-2.06, -2.17, 1.77], "O145": [2.99, -1.67, 0.75], "Hf91": [1.97, 1.58, 2.47], "Hf67": [0.08, 3.68, -0.02], "O180": [-3.67, 1.62, -0.49], "O119": [2.78, -0.38, 3.17], "Hf55": [2.24, -2.43, 2.68], "O129": [4.49, -1.42, -1.77], "Hf69": [3.75, -0.68, -3.53], "Hf86": [4.87, -1.99, 0.08], "Hf66": [1.94, -0.18, 5.2], "Hf63": [3.95, -3.81, -3.01], "Hf73": [-6.21, -1.74, -2.77]}}, "change of HSE06's formation energy in a cell of twice the area, eV": 0.01, "higher_forms_without_the_electronic_search": {"HSE06": [{"eV_higher": 0.14, "net_spin_moment_mu_B": 1, "new_bonds_angstrom": {"Hf56–O199": 1.99, "Hf64–O199": 2.27, "Hf83–O199": 2.09, "Hf91–O153": 2.12, "Hf93–O130": 2.54}, "broken_bonds_angstrom": {"Hf56–O153": 3.87}}], "r²SCAN": [{"eV_higher": 0.09, "net_spin_moment_mu_B": 1, "new_bonds_angstrom": {"Hf56–O199": 1.99, "Hf64–O199": 2.31, "Hf83–O199": 2.1, "Hf91–O153": 2.13, "Hf93–O130": 2.55}, "broken_bonds_angstrom": {"Hf56–O153": 3.82}}, {"eV_higher": 0.77, "net_spin_moment_mu_B": 1, "new_bonds_angstrom": {"Hf55–O199": 2.09, "Hf58–O159": 2.46, "Hf63–O129": 2.79, "Hf64–O199": 2.05, "Hf73–O129": 2.25, "Hf83–O199": 2.27, "Hf93–O130": 2.37}, "broken_bonds_angstrom": {"Hf83–O129": 3.32}}]}}, {"charge": "−2", "formation_energy_eV": {"HSE06": 3.16, "HISS": 3.57, "r²SCAN": 2.14}, "in_HSE06": {"net_spin_moment_mu_B": 0, "atoms": [{"atom": "O199", "bonds_angstrom": {"Hf56": 1.973, "Hf83": 2.014, "Hf64": 2.263}, "bond_angles_degrees": [97.3, 108.6, 137.8], "iao_charge": -0.75}, {"atom": "Hf56", "bonds_angstrom": {"O199": 1.973, "O132": 1.982, "O180": 2.037, "O122": 2.049, "O126": 2.064, "O172": 2.141}, "iao_charge": 1.43, "iao_charge_in_the_clean_stack": 1.5}, {"atom": "O153", "bonds_angstrom": {"Hf64": 2.028, "Hf83": 2.111, "Hf91": 2.13, "Hf55": 2.386}, "bond_angles_degrees": [101.0, 103.7, 107.3, 110.4, 114.2, 118.7], "iao_charge": -0.76, "iao_charge_in_the_clean_stack": -0.81}, {"atom": "Hf83", "bonds_angstrom": {"O199": 2.014, "O145": 2.02, "O166": 2.069, "O153": 2.111, "O108": 2.13, "O148": 2.135}, "iao_charge": 1.56, "iao_charge_in_the_clean_stack": 1.56}, {"atom": "O129", "bonds_angstrom": {"Hf86": 1.977, "Hf69": 2.046, "Hf73": 2.239, "Hf63": 2.74}, "bond_angles_degrees": [81.4, 82.0, 89.6, 102.5, 103.0, 167.4], "iao_charge": -0.76, "iao_charge_in_the_clean_stack": -0.77}], "new_bonds_angstrom": {"Hf52–O143": 2.5, "Hf55–O153": 2.39, "Hf56–O199": 1.97, "Hf58–O159": 2.49, "Hf63–O129": 2.74, "Hf64–O199": 2.26, "Hf73–O129": 2.24, "Hf83–O199": 2.01, "Hf91–O153": 2.13, "Hf93–O130": 2.38}, "broken_bonds_angstrom": {"Hf56–O153": 3.92, "Hf83–O129": 3.38}, "largest_move_of_a_host_atom_angstrom": {"within 5 Å": 1.73, "beyond": 1.02}, "included_correction_for_periodic_images_eV": 0.15, "near_atoms_angstrom": {"O199": [-0.4, -0.52, 0.03], "Hf83": [1.59, -0.54, -0.25], "Hf56": [-1.93, 0.64, -0.44], "O153": [1.14, -0.35, 1.8], "Hf64": [-0.82, -0.66, 2.25], "O132": [-1.01, 2.26, -1.11], "O108": [2.44, 1.33, 0.33], "O122": [-2.17, 0.81, 1.59], "O126": [-1.8, -0.19, -2.32], "O148": [1.2, -2.37, -1.26], "O166": [2.09, 0.01, -2.18], "O175": [0.31, 2.61, 1.71], "O188": [-2.08, -2.16, 1.74], "O145": [2.99, -1.6, 0.76], "O172": [-3.3, -1.01, -0.38], "Hf91": [2.07, 1.44, 2.49], "Hf67": [0.09, 3.69, 0.02], "O180": [-3.68, 1.67, -0.58], "Hf55": [2.24, -2.26, 2.69], "O129": [4.48, -1.4, -1.77], "Hf69": [3.73, -0.65, -3.52], "Hf86": [4.85, -1.94, 0.09], "Hf63": [3.93, -3.78, -3.01], "Hf73": [-6.23, -1.72, -2.77]}}, "change of HSE06's formation energy in a cell of twice the area, eV": 0.04, "higher_forms_without_the_electronic_search": {"r²SCAN": [{"eV_higher": 0.21, "net_spin_moment_mu_B": 0, "new_bonds_angstrom": {"Hf56–O199": 1.96, "Hf64–O199": 2.29, "Hf83–O199": 2.1, "Hf91–O153": 2.02, "Hf93–O130": 2.53}, "broken_bonds_angstrom": {"Hf56–O153": 3.65}}, {"eV_higher": 0.48, "net_spin_moment_mu_B": 0, "new_bonds_angstrom": {"Hf49–O142": 2.6, "Hf55–O199": 2.05, "Hf58–O159": 2.45, "Hf63–O129": 2.75, "Hf64–O199": 2.01, "Hf73–O129": 2.24, "Hf76–O164": 2.44, "Hf83–O199": 2.13, "Hf93–O130": 2.33}, "broken_bonds_angstrom": {"Hf64–O164": 3.02, "Hf83–O129": 3.39}}]}}], "to_add_to_HSE06's_formation_energies_eV": {"with O from amorphous HfO₂ that is in equilibrium with the element Hf": 5.25}, "charges_tried_and_not_held": {"HSE06": {"+2": "a hole lay in the stack's own filled states, wholly or in part"}, "r²SCAN": {"+2": "a hole lay in the stack's own filled states, wholly or in part"}}, "agreement_of_the_functionals": {"formation_energies_of_one_sign": "4 of 4"}, "run_times": ["r²SCAN relaxation in our DFT code, 31 runs (198 to 199 atoms): 98 to 1,154 s each on 16 vCPUs (AMD EPYC, AMD EPYC 9755, Intel Xeon, Intel Xeon 6975P-C).", "search of the defect's forms with the learned potential PET-MAD, 2 runs (199 atoms): 232 to 326 s each on 16 vCPUs (AMD EPYC).", "r²SCAN single point with a search for lower states in our DFT code, 7 runs (198 to 199 atoms): 381 to 1,455 s each on 16 vCPUs (AMD EPYC, Intel Xeon, Intel Xeon Platinum 8488C).", "r²SCAN rough single points on the proposed forms in our DFT code, 5 runs (199 atoms): 60 to 291 s each on 16 vCPUs (AMD EPYC, AMD EPYC 9755, Intel Xeon).", "relaxations with a learned potential, and not DFT, 10 runs (199 atoms): 4 to 18 s each on one shared H100.", "HSE06 relaxation in our DFT code (198 atoms): 648 s on 16 vCPUs (AMD EPYC).", "HSE06 single point with a search for lower states in our DFT code (198 atoms): 58 s on one H200.", "HSE06 relaxation in our DFT code, 12 runs (199 to 397 atoms): 23 to 140 s each on one H100.", "HSE06 single point with a search for lower states in our DFT code, 5 runs (199 atoms): 48 to 62 s each on one H100.", "HISS single point with a search for lower states in our DFT code, 5 runs (198 to 199 atoms): 70 to 127 s each on one H100.", "TASK single point with a search for lower states in our DFT code, 4 runs (199 atoms): 23 to 29 s each on one H100.", "TASK single point with a search for lower states in our DFT code (198 atoms): 451 s on 16 vCPUs (AMD EPYC).", "r²SCAN relaxation in our DFT code (198 atoms): 20 s on one H100.", "HSE06 relaxation in our DFT code (396 atoms): 50 s on one H200."]}